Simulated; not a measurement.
{"what": "The passage of one Pd atom through monolayer h-BN with a single B vacancy, at 2% biaxial tension.", "series": ["Metals through monolayer h-BN with a single B vacancy, at 2% biaxial tension (the metal changes)", "Pd through monolayer h-BN with a single B vacancy, under biaxial tension (the strain changes)"], "method": "Plane-wave PAW DFT in our DFT code, with a smooth cutoff about 510 eV, Gaussian smearing of 0.01 eV, a dipole correction and a search for lower electronic states at each minimum and top. Structures, and every value that names no other method, are from r²SCAN+rVV10 on Γ alone, at its own lattice constant. The values of HSE06+rVV10, rev-vdW-DF2, RPBE are single points at those structures, and not their own minima or saddles. HSE06's rVV10 has our DFT code's own fitted damping. RPBE has no dispersion. The periodic cell is neutral, with one guest, and the sheet free-standing, with no substrate, metal film or field. Energies are static, with no zero-point or thermal terms, and with collinear spin and no spin–orbit coupling.", "search": "The learned potential PET-MAD-S 1.6 proposed the structures: it dropped the atom on up to ten spots of each face (or of one, where they're alike) and put it at 16 random places in the sheet, all within 2.3 Å of the defect's middle, and relaxed 5 ways through, of which 1 had its minima relaxed in DFT. The minima and tops given here were then relaxed in r²SCAN+rVV10, with every atom free and the cell fixed, the tops by a climbing elastic band. The atom was also dropped into the widest channel in r²SCAN+rVV10 itself. The path is the lowest over all those hops, which may be joined through copies by symmetry. Hops that looked far lower than the highest weren't climbed. No path was tried on which the atom stays behind in place of one of the sheet's, so a lower route may exist.", "lab_check": "The barriers are unchecked, as we found no measured one for a metal's passage through a known opening. Against related measurements, mostly on supported sheets or bulk crystals, r²SCAN+rVV10 missed two of our marks. Taking a top under the free atom's energy plus 0.3 eV as passable, it gave 4 of 5 reported outcomes (3 of them inferred with DFT's help), but not the only one that was blocked, Au at bilayer silica. For K on graphene it gave a binding 46% (0.46 eV) stronger, and a height just over 7% lower, than those on graphite, against marks of 25% and 7%. It met our marks on 6 bond lengths in graphene's holes (1.2% off on average; 4 are EXAFS fits of N-doped carbon powders) and on adatoms' sites and magnetism (5 of 6 right, but not Co's site).", "known_errors": "The search can miss a lower path or minimum. A second one, with other random starts and twice the effort, moved 5 of 58 random cases' barriers by over 0.1 eV: one down by 0.4 eV (53%), and four up by 8 to 14%. Another learned potential led DFT to a barrier over 0.1 eV lower in 2 of 27 (by 4 to 5%), and to such a deeper minimum in 1 of 28 (by 7% of its binding). Cells about twice as large moved 10 barriers by 0.05 eV on average (1.5% of their mean, but 45% of the smallest), and their binding energies by up to 7%, though the cases that depend most on the k-mesh weren't among them. In 4 cases VASP, on the same structures, differed by up to 0.02 eV in the barrier (at most 8%) and up to 0.13 eV in the binding energy (29% of that one).", "definitions": "A minimum counts if the guest has pulled none of the sheet's atoms from its place and lies within 3.1 Å of the defect's axis, or else only where no other was found. A landing is the lowest such one that an atom dropped from that side relaxed into, which can lie within the sheet, or at which the proposed paths stopped at over 0.5 Å from the middle on that side, if the way from there has the same top. A barrier is the path's top over that landing, so it leaves out the energy to get away again afterwards. The binding energy is the free atom's and the empty sheet's, less that of the deepest minimum that counts, which needn't lie on the path. A height is over the sheet's middle plane, as that lies about the atom. The solid metal is fcc Pd.", "empty_sheet": {"cell": "N36B35", "unstrained_lattice_constant_A": 2.499, "faces_are_alike": true, "widest_straight_channel_radius_to_the_nuclei_A": 1.67, "buckling_A": 0.0, "cell_moment_muB": {"r²SCAN+rVV10": 1.0, "HSE06+rVV10": 1.0, "rev-vdW-DF2": 1.0, "RPBE": 1.0}, "highest_filled_and_lowest_empty_level_from_the_upper_vacuum_eV": {"r²SCAN+rVV10": [-6.12, -4.8], "HSE06+rVV10": [-6.67, -4.45]}, "about": "This is the lowest form that was found from starts near the plain cut. One whose atoms have hopped to other sites could be lower.", "largest_move_as_the_opening_relaxed_A": 0.23}, "free_atom_moment_muB": {"r²SCAN+rVV10": 0.0, "HSE06+rVV10": 0.0, "rev-vdW-DF2": 0.0, "RPBE": 0.0}, "outcome": "In r²SCAN+rVV10 the opening holds the atom 4.5 eV more tightly than the perfect sheet does, so getting away costs more than passing.", "energies": {"barrier_from_above_eV": {"r²SCAN+rVV10": 1.32, "HSE06+rVV10": 1.37, "rev-vdW-DF2": 1.33, "RPBE": 1.44}, "binding_energy_eV": {"r²SCAN+rVV10": 5.92, "HSE06+rVV10": 5.52, "rev-vdW-DF2": 5.87, "RPBE": 4.85}, "top_over_the_free_atom_eV": {"r²SCAN+rVV10": -4.6, "HSE06+rVV10": -4.15, "rev-vdW-DF2": -4.54, "RPBE": -3.41}, "deepest_minimum_over_the_solid_metal_eV": {"r²SCAN+rVV10": -1.48}, "top_over_the_solid_metal_eV": {"r²SCAN+rVV10": -0.16}, "deepest_minimum_over_an_adatom_on_the_perfect_sheet_eV": {"r²SCAN+rVV10": -4.52, "HSE06+rVV10": -4.44, "rev-vdW-DF2": -4.67, "RPBE": -4.29}, "top_over_an_adatom_on_the_perfect_sheet_eV": {"r²SCAN+rVV10": -3.2, "HSE06+rVV10": -3.07, "rev-vdW-DF2": -3.34, "RPBE": -2.84}}, "agreement": {"barrier_from_above": "The 4 functionals span 0.12 eV (9% of r²SCAN+rVV10's value), and agree on the sign.", "binding_energy": "The 4 functionals span 1.07 eV (18% of r²SCAN+rVV10's value), and agree on the sign.", "top_over_the_free_atom": "The 4 functionals span 1.19 eV (26% of r²SCAN+rVV10's value), and agree on the sign."}, "rates": {"about": "log₁₀ of the passages a second of an atom at the upper landing, by Arrhenius's law with an assumed, and not calculated, attempt frequency of 10¹³ per second. It leaves out getting away on the far side, and the atom's leaving by easier ways.", "at_100_C": {"r²SCAN+rVV10": -4.8, "HSE06+rVV10": -5.5, "rev-vdW-DF2": -5.0, "RPBE": -6.4, "spread_in_decades": 1.6}, "at_400_C": {"r²SCAN+rVV10": 3.1, "HSE06+rVV10": 2.7, "rev-vdW-DF2": 3.0, "RPBE": 2.2, "spread_in_decades": 0.9}}, "landing_from_above": {"height_A": 1.13, "nearest_neighbours_A": {"N": [1.9, 1.98, 1.99]}, "guest_hirshfeld_moment_muB": 0.5, "guest_bader_charge_e": 0.81, "largest_move_of_a_sheet_atom_A": 0.34, "cell_moment_muB": {"r²SCAN+rVV10": 1.0, "HSE06+rVV10": 1.0, "rev-vdW-DF2": 1.0, "RPBE": 1.0}, "highest_filled_and_lowest_empty_level_from_the_upper_vacuum_eV": {"r²SCAN+rVV10": [-4.66, -4.2], "HSE06+rVV10": [-5.44, -3.81]}}, "top_of_the_path": {"height_A": -0.0, "nearest_neighbours_A": {"N": [1.87, 1.89, 1.89]}, "guest_hirshfeld_moment_muB": 0.41, "guest_bader_charge_e": 0.79, "largest_move_of_a_sheet_atom_A": 0.71, "cell_moment_muB": {"r²SCAN+rVV10": 1.0, "HSE06+rVV10": 1.0, "rev-vdW-DF2": 1.0, "RPBE": 1.0}, "highest_filled_and_lowest_empty_level_from_the_upper_vacuum_eV": {"r²SCAN+rVV10": [-5.48, -4.53], "HSE06+rVV10": [-6.29, -4.26]}, "energy_of_bending_the_sheet_alone_eV": 0.91}, "path": {"about": "From above to below, in r²SCAN+rVV10. Energies count from the landing from above, and the images' include the smearing's entropy.", "steps": [{"minimum_eV": 0.0, "height_A": 1.13, "nearest_neighbours_A": {"N": [1.9, 1.98, 1.99]}}, {"hop": "climbed", "top_eV": 1.32, "images_height_A": [1.13, 0.94, -0.0, -0.77, -1.06, -1.13], "images_eV": [0.0, 0.23, 1.32, 0.45, 0.09, 0.0], "images_cell_moment_muB": [1.0, 1.0, 1.0, 1.0, 1.0, 1.0]}, {"minimum_eV": 0.0, "height_A": -1.13, "nearest_neighbours_A": {"N": [1.9, 1.98, 1.99]}}], "crosses_this_far_from_the_axis_A": 0.2}, "structures": {"about": "Cartesian positions in Å, from r²SCAN+rVV10, of the guest and of 24 of the sheet's atoms about its way.", "cell": [[15.296, 0.0, 0.0], [-7.648, 13.247, 0.0], [0.0, 0.0, 14.0]], "empty": ["N 1.46 -0.86 0.00", "B -1.32 2.24 0.00", "N -0.01 1.70 0.00", "N -1.29 3.72 0.00", "B 1.28 -2.26 0.00", "N 2.58 -2.98 0.00", "B 2.58 0.01 0.00", "N 3.86 -0.75 0.00", "B 1.30 2.23 0.00", "N 2.56 1.48 0.00", "B 0.00 4.44 0.00", "N 1.28 3.71 0.00", "B 3.84 -2.22 0.00", "B 3.83 2.21 0.00", "N -3.85 -0.74 0.00", "B -3.83 -2.21 0.00", "N -2.57 -2.96 0.00", "B -2.58 0.03 0.00", "N -1.45 -0.84 0.00", "B -3.84 2.22 0.00", "N -2.57 1.49 0.00", "B 0.00 -4.44 0.00", "B -1.27 -2.25 0.00", "N 0.00 -2.97 0.00"], "landing_from_above": ["Pd 0.03 -0.01 1.32", "N 1.44 -0.83 0.34", "B -1.28 2.26 0.14", "N 0.03 1.70 0.34", "N -1.28 3.72 -0.01", "B 1.29 -2.26 0.14", "N 2.57 -2.97 0.00", "B 2.60 0.01 0.14", "N 3.86 -0.74 0.00", "B 1.31 2.28 0.14", "N 2.57 1.49 0.12", "B 0.00 4.44 -0.03", "N 1.30 3.74 -0.02", "B 3.84 -2.21 -0.02", "B 3.84 2.22 0.02", "N -3.87 -0.75 -0.01", "B -3.85 -2.23 -0.03", "N -2.59 -2.99 -0.02", "B -2.60 -0.02 0.14", "N -1.46 -0.87 0.34", "B -3.82 2.20 0.04", "N -2.55 1.47 0.13", "B 0.00 -4.43 0.02", "B -1.33 -2.27 0.14", "N -0.01 -2.97 0.12"], "top_of_the_path": ["Pd 0.16 0.09 0.00", "N 1.57 -0.95 0.69", "B -1.32 2.33 -0.31", "N -0.03 1.84 -0.70", "N -1.31 3.77 -0.11", "B 1.36 -2.31 0.31", "N 2.61 -3.02 0.11", "B 2.64 -0.06 0.26", "N 3.90 -0.77 0.10", "B 1.27 2.32 -0.26", "N 2.50 1.44 0.00", "B -0.01 4.47 -0.09", "N 1.28 3.76 -0.10", "B 3.87 -2.25 0.09", "B 3.80 2.19 0.00", "N -3.87 -0.74 -0.04", "B -3.84 -2.22 0.00", "N -2.58 -2.98 0.04", "B -2.61 0.01 -0.07", "N -1.46 -0.84 0.00", "B -3.84 2.22 -0.09", "N -2.56 1.49 -0.18", "B 0.01 -4.43 0.09", "B -1.30 -2.27 0.07", "N 0.02 -2.96 0.17"]}, "run_times": ["relaxation with r²SCAN+rVV10 in our DFT code (2 atoms): 4 s on 8 vCPUs (AMD EPYC).", "starting structures, relaxed by the learned potential PET-MAD-S 1.6 (71 atoms): 70 s on 4 vCPUs (AMD EPYC).", "r²SCAN+rVV10 relaxations in our DFT code, with searches for lower electronic states, 17 runs (71 to 72 atoms): 91 to 482 s each on 16 vCPUs (AMD EPYC, Intel Xeon).", "a search for resting places and paths, by the learned potential PET-MAD-S 1.6 (72 atoms): 262 s on 8 vCPUs (Intel Xeon).", "r²SCAN+rVV10 climbing elastic band in our DFT code, with a search for lower electronic states at its top, 2 runs (72 atoms): 520 to 575 s each on 16 vCPUs (Intel Xeon).", "single points in our DFT code, with searches for lower electronic states, by r²SCAN+rVV10, rev-vdW-DF2, RPBE, 4 runs (1 to 72 atoms): 160 to 334 s each on 16 vCPUs (AMD EPYC, Intel Xeon).", "HSE06+rVV10 single point in our DFT code, started from r²SCAN+rVV10's, with searches for lower electronic states, 2 runs (72 atoms): 19 to 24 s each on one H100.", "single points in our DFT code, with searches for lower electronic states, by r²SCAN+rVV10 (71 atoms): 85 s on 16 vCPUs (Intel Xeon).", "HSE06+rVV10 single point in our DFT code, started from r²SCAN+rVV10's, with searches for lower electronic states, 2 runs (1 to 71 atoms): 20 to 22 s each on one H200.", "r²SCAN+rVV10 relaxation of the solid metal in our DFT code (1 atoms): 19 s on 8 vCPUs (AMD EPYC)."]}